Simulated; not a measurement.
{"formula": "CoMn2SiO4", "space_group": "Cm", "property": "piezoelectric response", "method": {"name": "r²SCAN+U (U = 2.3 eV on Co and 1.7 eV on Mn), from the Berry phases and stresses of strained cells, the Born charges and the vibrations at Γ, at 0 K, with those charges from Berry phases, and with the electronic permittivity in HSE06, in its magnetic order", "program": "dft", "known_error": "In our tests of r²SCAN on three crystals like wurtzite, d₃₃ was 2 to 20% from the measured one, and a soft crystal's coefficients, or those whose electrons' and atoms' parts largely cancel, can be much further off; none of those tests was on a magnet."}, "notes": ["Perturbation theory here doesn't take r²SCAN with spin, so the electronic permittivity, on which k² and g rest in part, is HSE06's. In our tests HSE06's electronic permittivity was 5% below the measured one in MnO, and 7 to 25% below PBEsol+U's in four oxides.", "The coefficients are the independent ones of one domain, in Voigt's notation, with x along a and y in the plane of a and b. e is for a held strain, and d for a free crystal. Both change sign in the inverted crystal.", "The remaining notes are on the crystal's structure and ground state.", "In our tests on oxides, the gap in r²SCAN with a U missed measured ones by 0.5 eV on average, and was about as often too wide as too narrow.", "r²SCAN+U can choose the wrong magnetic order, or give one to a crystal that really has none.", "With a U, an order of the d orbitals can distort a crystal far more than it really does."], "caution": "Some of these results are doubtful; see the notes after them.", "values": {"largest_longitudinal_e_C_per_m2": 0.62, "largest_longitudinal_d_pC_per_N": 12.5, "largest_shear_d_pC_per_N": 14.4, "size_of_hydrostatic_d_pC_per_N": 4.2, "largest_longitudinal_g_mV_m_per_N": 129, "largest_thickness_coupling_k2_percent": 2.9, "largest_shear_thickness_coupling_k2_percent": 3.8, "largest_clamped_film_e31f_C_per_m2": 0.73, "largest_harvesting_figure_GPa": 5.5, "e_C_per_m2": {"e11": 0.17, "e12": -0.28, "e13": 0.25, "e15": 0.39, "e24": 0.1, "e26": 0.01, "e31": 0.21, "e32": -0.11, "e33": 0.53, "e35": -0.11}, "d_pC_per_N": {"d11": 1.6, "d12": -3.9, "d13": 3.9, "d15": 7.7, "d24": 4.9, "d26": 1.6, "d31": -3.9, "d32": -4.7, "d33": 12.5, "d35": -4.5}, "elastic_constants_GPa": {"C11": 133, "C12": 90.3, "C13": 90.8, "C22": 195, "C23": 92.0, "C33": 108, "C44": 23.3, "C55": 48.0, "C66": 43.4, "C15": -5.5, "C25": -2.9, "C35": 5.6, "C46": -11.8}}, "structure": {"cell": {"a": 7.141, "b": 6.861, "c": 5.102, "beta": 128.57}, "sites": [["Co", "2a", 0, 0, 0], ["Mn", "4b", 0.0754, 0.2159, 0.6561], ["Si", "2a", 0.5806, 0, 0.1504], ["O", "2a", 0.5943, 0, 0.4814], ["O", "2a", 0.8579, 0, 0.2771], ["O", "4b", 0.4464, 0.1927, 0.9133]], "relaxed_in": "r²SCAN+U (U = 2.3 eV on Co and 1.7 eV on Mn)", "starting_structure": "a calculated one from the Alexandria database"}, "ground_state": {"method": "r²SCAN+U", "program": "dft", "energy_above_hull_meV_per_atom": 372, "magnetic_order": "antiferromagnetic"}, "notes_on_the_results": {"notes": ["The longitudinal e is largest in size along (x, y, z) = (0.68, 0.00, 0.74), at +0.62 C/m². Of that, −0.25 comes from the electrons with the atoms held, and +0.87 from the atoms' shifts.", "A plate's most nearly longitudinal thickness vibration has a coupling k² of up to 2.9%, with the plate's normal along (x, y, z) = (−0.13, 0.00, 0.99). Along it, the static permittivity with the cell held is 10.2, and the stiffness against stretching is 108 GPa. A shear thickness vibration's k² is up to 3.8%, with the normal along (x, y, z) = (0.21, 0.47, 0.86). Its motion is along (x, y, z) = (0.42, 0.68, −0.60), with an e of 0.28 C/m² in size and a stiffness at zero field of 21.5 GPa. The static permittivity along that normal is 10.7.", "In a film that its substrate holds in the plane, the transverse coefficient e₃₁,f, which is the charge on its faces for a stretch in the plane, is up to 0.73 C/m² in size, with the film's normal along (x, y, z) = (0.46, 0.00, 0.89). With that normal, e₃₁,f is −0.73 C/m² for a stretch along (x, y, z) = (0.00, 1.00, 0.00), against −0.15 for one across that. Of the −0.73, +0.02 comes from the electrons with the atoms held, and −0.75 from the atoms' shifts. The harvesting figure e₃₁,f²/ε is up to 5.5 GPa, with the normal along (x, y, z) = (0.44, 0.00, 0.90), where the film's relative permittivity is 11.0.", "In size, the largest longitudinal d is 12.5 pC/N, along (x, y, z) = (−0.02, 0.00, 1.00). The largest voltage coefficient g of a plate with electrodes on its faces, which is d over the free crystal's permittivity, both along its normal, is 129 mV m/N, along (x, y, z) = (−0.05, 0.00, 1.00). The largest shear coefficient of any cut is 14.4 pC/N in size, with the field along (x, y, z) = (0.44, 0.44, 0.78), and the shear in a plane that contains the field. The hydrostatic coefficient, which is the polarisation that an equal pressure on all sides gives, is 4.2 pC/N in size.", "A run warned that its k-mesh is coarse for the Berry phase, since the states at two neighbouring points overlap by only 0.77. So e and the figures that follow from it may be off, by an amount that we haven't tested.", "For comparison, the crystal was relaxed again and calculated wholly in PBEsol, with a U of 3.32 eV on Co and 3.9 eV on Mn. Its volume there is 0.3% larger. Its gap on the k-mesh is then 0.17 eV. That gives a largest longitudinal e of 0.69 C/m² and d of 18.1 pC/N. That relaxation, and any run in PBEsol with phonons or Berry phases, count in this record's times, but not in its values.", "The remaining notes are on the crystal's structure and ground state.", "The crystal's relaxation began in space group Fmm2 with 8 atoms in the primitive cell, and didn't keep that symmetry.", "The lowest calculated mixture of competing phases rests on the fitted energy of Co, with which that metal's compounds are usually off by 0.1 eV for each of its atoms, and seldom by over 0.3. Alloys and other metal-rich compounds of Co are left out in r²SCAN+U, and one of them might lower the mixture.", "The pattern of the opposed spins is in doubt, since the order that was lowest in rougher runs seems to lack a change of structure by which the ground state gained.", "Against the structure on which the magnetic orders were first compared, the lowest one's relaxation strains the crystal by up to 5.1% and shifts atoms by up to 0.46 Å."]}, "run_times": {"this_property": ["r²SCAN+U finite-difference Γ-point phonons with their ground state (16 atoms, 128 k-points, spin-polarised): 9.3 min on 16 vCPUs (Intel Xeon).", "r²SCAN+U single point with Berry-phase polarisation, 38 runs (16 atoms, spin-polarised): from 17 s to 3.2 min (both of those: 294 k-points) on 16 vCPUs, summing to 55 min.", "HSE06 single point (16 atoms, 48 k-points, spin-polarised): 6.5 min on 16 vCPUs (Intel Xeon).", "HSE06 DFPT permittivity and Born charges with their ground state (16 atoms, 48 k-points, further k-points of its own for the field's response, spin-polarised): 14 min on 32 vCPUs (Intel Xeon).", "PBEsol+U single point, 4 runs (16 atoms, spin-polarised): from 8 s (30 k-points, light settings) to 18 s (48 k-points) on 4 vCPUs, summing to 46 s.", "PBEsol+U single point, 2 runs (16 atoms, spin-polarised): 20 s (196 k-points) and 30 s (240 k-points) on 16 vCPUs (AMD EPYC).", "PBEsol+U search for the lowest filling of the orbitals, 2 runs (16 atoms, 16 k-points, spin-polarised, light settings): 6 to 31 s each on 4 vCPUs (Intel Xeon).", "PBEsol+U relaxation (16 atoms, 100 k-points, spin-polarised, 7 steps): 26 s on 16 vCPUs (AMD EPYC).", "PBEsol+U single point with band energies, 3 runs (16 atoms, 196 k-points, spin-polarised): from 15 s (bands at 27 k-points) to 35 s (bands at 188 k-points) on 16 vCPUs (AMD EPYC), summing to 66 s.", "PBEsol+U DFPT Γ-point phonons, permittivity and Born charges with their ground state (16 atoms, 196 k-points, further k-points of its own for the field's response, spin-polarised): 10 min on 16 vCPUs (Intel Xeon).", "PBEsol+U single point with Berry-phase polarisation, 9 runs (16 atoms, 567 k-points, spin-polarised): 31 s to 1.8 min each on 16 vCPUs, summing to 8.4 min.", "Together these used 32 vCPU-hours."]}}